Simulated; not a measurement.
{"formula": "ZrWMoO8", "space_group": "P3m1", "property": "lattice thermal conductivity", "of": {"temperature_K": 300}, "method": {"name": "harmonic phonons by finite displacements in r²SCAN+rVV10", "program": "Our DFT code for the forces and phonopy 4.13 for the interpolation, with our own scripts for the force constants and sums", "known_error": "In our tests of r²SCAN, 11 of 136 crystals with a measured structure had an imaginary mode, and in 7 crystals whose lowest mode was at 20i to 73i cm⁻¹, VASP's lay within 9 cm⁻¹ of it."}, "notes": ["Wavevectors q are in the reciprocal axes of the conventional cell.", "The values leave out spin–orbit coupling.", "The remaining notes are on the crystal's structure and ground state.", "In a wide-gap oxide of Ti, V, Nb, Ta, Mo or W, the gap in r²SCAN+rVV10 is typically 0 to 15% below the measured edge of absorption, by our tests."], "caution": "Some of these results are doubtful; see the notes after them.", "structure": {"cell": {"a": 5.938, "c": 5.476}, "sites": [["Zr", "1a", 0, 0, 0], ["W", "1b", "1/3", "2/3", 0.3131], ["Mo", "1c", "2/3", "1/3", 0.689], ["O", "1b", "1/3", "2/3", 0.6272], ["O", "1c", "2/3", "1/3", 0.3783], ["O", "3d", 0.1671, 0.8329, 0.2132], ["O", "3d", 0.832, 0.168, 0.7893]], "relaxed_in": "r²SCAN+rVV10", "starting_structure": "a calculated one from the Materials Project"}, "values": {"conductivity_W_per_m_K": null}, "ground_state": {"method": "r²SCAN+rVV10", "program": "our DFT code", "energy_above_hull_meV_per_atom": 58, "magnetic_order": "none"}, "notes_on_the_results": {"notes": ["No conductivity was calculated, since the Boltzmann equation needs every phonon to be real.", "There are imaginary modes at 2 of the 5 wavevectors that were calculated. The lowest calculated mode is 31i cm⁻¹ at q = (1/4, 1/4, 1/2). It has 54% of its kinetic energy on O, 23% on Zr and 14% on W. O moves furthest. So the crystal would distort at 0 K, unless zero-point motion prevents it. Heat can make such a structure stable, which harmonic phonons can't show.", "The remaining notes are on the crystal's structure and ground state.", "The crystal's relaxation moved far from the starting structure.", "Another structure of this formula, one from the Materials Project in space group R3, lies 19 meV per atom below the crystal."]}, "run_times": {"this_property": ["Our DFT code, r²SCAN+rVV10 single point, 20 runs (11 atoms, 72 k-points): 14 to 19 s each on 4 vCPUs (AMD EPYC), summing to 5.5 min.", "Our DFT code, r²SCAN+rVV10 single point, 66 runs: from 5 s (22 atoms, 36 k-points) to 25 s (44 atoms, 18 k-points) on 16 vCPUs (AMD EPYC), summing to 13 min.", "Our DFT code, r²SCAN DFPT permittivity and Born charges with their ground state (11 atoms, 80 k-points, further k-points of its own for the field's response): 12 s on 16 vCPUs (AMD EPYC).", "phonopy, phonon spectrum and thermal properties from given force constants (11 atoms): 8 s on 4 vCPUs (Intel Xeon).", "phonopy, phonon density of states from given force constants (11 atoms): 4 s on 4 vCPUs (Intel Xeon).", "Together these used 3.9 vCPU-hours."]}}